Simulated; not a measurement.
{"material": "amorphous SiO₂/largely crystalline HfO₂ with an oxide layer of 50% Ge and 50% La, at 3.6×10¹⁴ cations/cm²", "family": "thinner and thicker dipole layers between amorphous silica and largely crystalline hafnia", "design": {"dopant": "La", "codopant": "Ge", "share": 50, "cations": 4}, "added_cations_1e14_per_cm2": {"Ge": 1.81, "La": 1.81}, "method": "Learned potentials made this structure. NEP89 quenched the two films, and PET-MAD relaxed them, and then, with every mass set to 25 u, melted the middle of the stack at 5000 K, held it at 3200 K for 4.5 ps, cooled it to 1400 K in 9 ps and then to 100 K, and relaxed it. r²SCAN at 500 eV (PAW, Γ point, dipole correction) then relaxed it for up to 12 steps, towards 0.12 eV/Å. Atoms tagged 0 stayed where the potentials put them, and those tagged 2 moved as one body. The undoped stacks' and crystalline oxides' values were calculated beforehand in the DFT code, with the same PAW files. A threshold shift is the vacuum step of a blank, which is the same stack with a layer of HfO₂, less this stack's. The blank's layer has as many cations as this one. What HSE06 adds to the blank is taken from a blank with eight. No cell was tested for whether bonds still join the silica to the hafnia.", "check_against_measurements": "At this dose the method failed its check. With La, Al and Y, mean shifts from the blank were 0.165 V off, where predicting no shift gives 0.166, though the three came out in the measured order. From the stack with no layer, which wasn't the check's zero, they were 0.05 V off. The measured values were interpolated or scaled from other doses, and the other elements and quantities are unchecked at this one. No measured shift was compared for Ge. Measured with La alone, in other stacks: −55 mV for each 10¹⁴/cm² (Suarez-Segovia et al., IEEE Electron Device Letters), and −0.35 V from a cap of unknown dose (Sato et al., VLSI Symposium 2008).", "limits": "There is no silicon channel, gate metal or fixed charge, and the layer was put at the interface by hand. The potentials have no explicit long-range electrostatics. PET-MAD's energies favour large dipoles more than r²SCAN's do, so it probably exaggerates differences between layers. The slab's free faces can set its gap. The melt's height is fixed by an assumed volume for each oxide, which the added thickness mostly repeats.", "note": "This is one small glass. Its step scatters from glass to glass by 0.6 to 1.2 V, depending on the layer, so only the mean of many is a prediction. A state's shares are as the DFT code divides it among the atoms, and another division would give other shares.", "zero_of_the_shifts": "The blank only adds HfO₂ to HfO₂, which should shift nothing, yet its vacuum step lies 0.21 ± 0.05 V from that of the stack with no layer, for an unknown cause. So the zero of these shifts is unsure by about that much, and those from the blank were mostly more negative than the measured ones.", "threshold_shift_of_all_cells_V": {"mean": -0.225, "standard_error": 0.069, "cells": 127, "mean_from_the_stack_with_no_layer": -0.007}, "r2SCAN": {"vacuum_step_hafnia_less_silica_eV": -1.233, "slab_gap_eV": 4.27, "highest_filled_state_shares": {"O": 0.95, "Si": 0.0, "Hf": 0.04, "Ge": 0.0, "La": 0.0}, "lowest_empty_state_shares": {"O": 0.4, "Si": 0.0, "Hf": 0.59, "Ge": 0.0, "La": 0.0}, "threshold_shift_V": 0.569, "largest_force_left_eV_per_angstrom": 0.05, "dopants": {"Ge": {"effective_coordination_number": 3.99, "oxygen_bond_angstrom": 1.74, "share_of_its_oxygens_on_Si": 0.29, "share_of_its_oxygens_on_Hf": 0.57}, "La": {"effective_coordination_number": 5.53, "oxygen_bond_angstrom": 2.456, "share_of_its_oxygens_on_Si": 0.36, "share_of_its_oxygens_on_Hf": 0.91}}, "Si_O_Si_bridges": 43, "oxygens_on_one_Si": 10, "O_O_bonds": 0}, "structure_from_the_learned_potentials": {"cell_angstrom": [10.5, 10.5, 28.0], "elements": "O O O O O O O O O Si O O Si Si O Si Si Si O O O O O O O Si O O O O O Si O O O O O O O O O O Si Si Si O Si O O O Si O O O Si Si O O Si Si Si O Si O Si Si O O Si O Si Si O Hf O O Hf Hf Hf O O Hf Hf O O O O Hf O O O O Hf Hf Hf Hf Hf O O O O Hf Hf O O O Hf O Hf O O O Hf Hf O O Hf O O Hf O Hf O O O Hf Hf O O O O O O Hf O O O O O O O O O O O Ge La O O O La O O O Ge", "tags": "01101110110101000101001000100111001000011100110111111101000100000100111121112212122111121122111111222112222212221121222222121221111122122212111111111111111", "positions_angstrom": [[2.528, 2.356, 7.829], [2.278, 7.498, 11.271], [9.855, 0.223, 10.812], [9.384, 2.866, 5.556], [6.031, 2.416, 13.116], [3.601, 6.327, 13.327], [9.089, 6.517, 14.565], [5.701, 1.542, 8.214], [6.338, 2.005, 10.625], [2.292, 8.33, 9.858], [9.777, 0.232, 5.826], [9.409, 8.089, 10.514], [1.121, 2.605, 8.603], [0.596, 1.197, 11.236], [4.651, 5.591, 5.286], [5.046, 5.304, 8.44], [5.757, 1.38, 6.601], [9.972, 9.438, 9.801], [10.267, 6.33, 7.642], [2.004, 0.475, 11.666], [6.161, 8.542, 7.944], [0.676, 4.146, 8.446], [7.104, 0.081, 12.273], [8.3, 8.687, 6.274], [2.06, 7.514, 8.427], [2.782, 2.344, 6.21], [3.808, 1.714, 9.983], [6.246, 7.569, 5.501], [6.214, 5.723, 7.409], [7.423, 6.842, 9.544], [1.055, 9.336, 9.723], [8.667, 6.631, 10.54], [2.756, 3.814, 5.522], [6.211, 10.37, 6.127], [0.559, 1.144, 14.598], [10.495, 1.789, 7.761], [9.468, 9.701, 8.28], [2.093, 6.323, 6.117], [4.251, 1.66, 5.988], [3.496, 9.474, 10.003], [1.119, 2.171, 10.093], [6.098, 8.568, 10.873], [6.706, 8.83, 6.447], [8.045, 3.649, 6.142], [2.359, 7.303, 12.936], [8.75, 2.548, 14.106], [3.29, 5.213, 6.105], [7.744, 8.244, 13.097], [4.592, 0.486, 11.989], [4.871, 6.672, 9.351], [6.039, 1.253, 12.002], [5.308, 3.972, 9.33], [0.604, 3.759, 14.468], [8.33, 6.069, 12.01], [1.117, 7.121, 7.156], [10.346, 2.414, 13.87], [1.428, 1.684, 5.561], [7.371, 4.934, 5.314], [9.78, 4.975, 8.408], [3.433, 0.385, 10.862], [6.162, 5.963, 5.803], [6.855, 2.518, 6.166], [9.676, 9.382, 6.71], [8.59, 4.231, 7.582], [10.389, 1.69, 6.13], [6.104, 7.765, 9.418], [3.717, 4.89, 7.635], [0.492, 8.458, 6.464], [6.514, 9.066, 12.413], [9.459, 5.377, 9.919], [5.231, 2.361, 9.502], [7.934, 6.664, 13.462], [3.536, 9.109, 22.714], [1.534, 3.341, 18.82], [0.31, 5.208, 19.131], [9.08, 4.107, 16.375], [1.788, 2.709, 22.284], [1.788, 7.958, 22.281], [4.808, 5.789, 14.778], [7.039, 6.668, 22.65], [7.028, 5.297, 19.081], [3.537, 5.294, 21.183], [5.288, 7.957, 22.282], [0.755, 8.151, 18.577], [0.974, 6.829, 13.626], [4.684, 2.431, 17.798], [5.091, 9.718, 16.954], [0.041, 0.044, 21.183], [3.48, 7.607, 18.391], [4.151, 3.816, 14.808], [0.035, 3.859, 22.707], [5.286, 9.424, 20.894], [1.711, 9.994, 18.219], [5.217, 0.64, 18.379], [5.399, 4.203, 18.421], [4.07, 9.466, 14.992], [8.842, 4.583, 18.401], [9.566, 9.065, 16.577], [0.038, 6.67, 22.65], [3.539, 1.419, 22.656], [1.788, 4.173, 20.892], [0.058, 5.529, 15.46], [5.274, 7.658, 17.573], [8.79, 9.428, 20.89], [1.79, 1.446, 20.702], [8.791, 6.699, 20.696], [8.788, 2.707, 22.276], [0.038, 9.111, 22.708], [8.749, 1.351, 18.548], [7.035, 3.858, 22.703], [5.284, 1.445, 20.696], [7.039, 1.418, 22.647], [9.111, 8.086, 18.138], [1.845, 6.5, 18.229], [5.288, 6.696, 20.698], [1.809, 1.607, 17.85], [5.286, 2.708, 22.277], [8.787, 4.176, 20.889], [8.793, 1.448, 20.694], [0.037, 5.293, 21.182], [1.79, 6.695, 20.698], [7.038, 0.041, 21.181], [4.307, 1.069, 14.986], [3.538, 3.86, 22.709], [1.596, 4.281, 17.075], [7.037, 5.293, 21.181], [3.538, 0.042, 21.187], [10.067, 2.899, 18.765], [3.5, 10.429, 19.09], [7.118, 8.031, 18.152], [3.422, 4.762, 19.043], [1.344, 6.782, 16.296], [1.79, 9.422, 20.89], [8.789, 7.96, 22.278], [7.074, 0.246, 19.035], [3.537, 6.668, 22.653], [0.038, 1.418, 22.653], [5.285, 4.174, 20.887], [6.511, 2.992, 15.788], [7.038, 9.109, 22.707], [9.346, 6.31, 17.35], [10.355, 0.056, 18.996], [8.682, 1.232, 16.564], [0.038, 2.241, 12.3], [4.54, 7.596, 15.662], [8.231, 2.686, 15.762], [0.378, 9.059, 14.827], [7.439, 2.986, 18.361], [6.573, 5.961, 14.002], [2.22, 9.84, 16.271], [2.264, 2.323, 15.737], [5.267, 5.572, 16.962], [2.621, 8.778, 13.703], [5.375, 9.056, 13.554], [5.286, 2.486, 14.662]]}, "structure_after_r2SCAN": {"cell_angstrom": [10.5, 10.5, 28.0], "elements": "O O O O O O O O O Si O O Si Si O Si Si Si O O O O O O O Si O O O O O Si O O O O O O O O O O Si Si Si O Si O O O Si O O O Si Si O O Si Si Si O Si O Si Si O O Si O Si Si O Hf O O Hf Hf Hf O O Hf Hf O O O O Hf O O O O Hf Hf Hf Hf Hf O O O O Hf Hf O O O Hf O Hf O O O Hf Hf O O Hf O O Hf O Hf O O O Hf Hf O O O O O O Hf O O O O O O O O O O O Ge La O O O La O O O Ge", "tags": "01101110110101000101001000100111001000011100110111111101000100000100111121112212122111121122111111222112222212221121222222121221111122122212111111111111111", "positions_angstrom": [[2.528, 2.356, 7.829], [2.215, 7.422, 11.231], [9.816, 0.202, 10.792], [9.384, 2.866, 5.556], [5.882, 2.395, 13.091], [3.431, 6.185, 13.288], [8.941, 6.417, 14.538], [5.701, 1.542, 8.214], [6.331, 1.961, 10.627], [2.261, 8.304, 9.86], [9.777, 0.232, 5.826], [9.363, 8.075, 10.539], [1.121, 2.605, 8.603], [0.559, 1.177, 11.207], [4.651, 5.591, 5.286], [5.046, 5.304, 8.44], [5.757, 1.38, 6.601], [9.938, 9.407, 9.803], [10.267, 6.33, 7.642], [1.969, 0.471, 11.663], [6.161, 8.542, 7.944], [0.676, 4.146, 8.446], [7.039, 0.042, 12.344], [8.3, 8.687, 6.274], [2.06, 7.514, 8.427], [2.782, 2.344, 6.21], [3.802, 1.702, 9.98], [6.246, 7.569, 5.501], [6.214, 5.723, 7.409], [7.409, 6.832, 9.512], [1.017, 9.298, 9.743], [8.628, 6.61, 10.533], [2.756, 3.814, 5.522], [6.211, 10.37, 6.127], [0.351, 1.014, 14.454], [10.495, 1.789, 7.761], [9.468, 9.701, 8.28], [2.093, 6.323, 6.117], [4.251, 1.66, 5.988], [3.45, 9.454, 10.002], [1.128, 2.134, 10.076], [6.076, 8.572, 10.848], [6.706, 8.83, 6.447], [8.045, 3.649, 6.142], [2.217, 7.184, 12.884], [8.57, 2.472, 13.987], [3.29, 5.213, 6.105], [7.618, 8.176, 13.118], [4.561, 0.43, 11.959], [4.862, 6.667, 9.348], [5.993, 1.218, 12.002], [5.313, 3.964, 9.325], [0.429, 3.633, 14.411], [8.222, 6.027, 11.974], [1.117, 7.121, 7.156], [10.167, 2.32, 13.77], [1.428, 1.684, 5.561], [7.371, 4.934, 5.314], [9.78, 4.975, 8.408], [3.396, 0.371, 10.845], [6.162, 5.963, 5.803], [6.855, 2.518, 6.166], [9.676, 9.382, 6.71], [8.59, 4.231, 7.582], [10.389, 1.69, 6.13], [6.094, 7.76, 9.409], [3.717, 4.89, 7.635], [0.492, 8.458, 6.464], [6.418, 9.029, 12.416], [9.452, 5.374, 9.917], [5.23, 2.351, 9.508], [7.794, 6.583, 13.43], [3.375, 8.977, 22.599], [1.37, 3.217, 18.708], [0.16, 5.077, 19.024], [8.9, 3.995, 16.29], [1.626, 2.576, 22.168], [1.626, 7.826, 22.166], [4.666, 5.671, 14.713], [6.878, 6.536, 22.535], [6.856, 5.161, 18.976], [3.375, 5.162, 21.068], [5.126, 7.825, 22.167], [0.572, 8.039, 18.464], [0.803, 6.721, 13.517], [4.503, 2.306, 17.694], [4.94, 9.594, 16.875], [-0.121, -0.088, 21.068], [3.284, 7.527, 18.285], [3.959, 3.708, 14.773], [-0.126, 3.727, 22.592], [5.124, 9.292, 20.779], [1.561, 9.877, 18.125], [5.067, 0.527, 18.28], [5.235, 4.073, 18.315], [3.913, 9.349, 14.931], [8.675, 4.458, 18.318], [9.326, 8.945, 16.478], [-0.123, 6.538, 22.535], [3.377, 1.287, 22.541], [1.626, 4.041, 20.777], [-0.097, 5.386, 15.405], [5.097, 7.541, 17.496], [8.628, 9.296, 20.775], [1.628, 1.314, 20.587], [8.629, 6.567, 20.581], [8.626, 2.574, 22.161], [-0.123, 8.979, 22.592], [8.594, 1.222, 18.429], [6.873, 3.725, 22.588], [5.122, 1.313, 20.581], [6.877, 1.286, 22.532], [8.924, 7.982, 18.055], [1.663, 6.395, 18.141], [5.126, 6.564, 20.583], [1.613, 1.471, 17.758], [5.124, 2.575, 22.162], [8.625, 4.044, 20.774], [8.631, 1.316, 20.579], [-0.125, 5.161, 21.066], [1.628, 6.563, 20.583], [6.876, -0.091, 21.066], [4.149, 0.958, 14.915], [3.376, 3.728, 22.594], [1.408, 4.133, 16.96], [6.875, 5.161, 21.066], [3.376, -0.09, 21.072], [9.903, 2.772, 18.666], [3.349, 10.321, 18.982], [6.932, 7.889, 18.101], [3.254, 4.649, 18.932], [1.179, 6.668, 16.201], [1.629, 9.29, 20.775], [8.627, 7.828, 22.163], [6.924, 0.115, 18.929], [3.376, 6.536, 22.538], [-0.124, 1.286, 22.538], [5.123, 4.042, 20.772], [6.345, 2.892, 15.74], [6.876, 8.977, 22.592], [9.187, 6.19, 17.302], [10.178, -0.085, 18.888], [8.514, 1.128, 16.444], [-0.065, 2.25, 12.205], [4.394, 7.48, 15.577], [8.062, 2.583, 15.65], [0.183, 8.882, 14.74], [7.273, 2.847, 18.274], [6.425, 5.864, 13.926], [2.054, 9.743, 16.181], [2.074, 2.154, 15.638], [5.096, 5.458, 16.876], [2.467, 8.647, 13.66], [5.228, 8.973, 13.494], [5.106, 2.394, 14.623]]}, "run_times": ["melt and quench of 2 cells with the learned potential PET-MAD, 64 runs (155 atoms): 2,180 to 5,433 s each on 4 vCPUs (AMD EPYC, Intel Xeon).", "r²SCAN relaxation, 128 runs (155 atoms): 104 to 811 s each on 16 vCPUs (AMD EPYC, Intel Xeon).", "HSE06 single point, 4 runs (155 atoms): 494 to 588 s each on 16 vCPUs (AMD EPYC)."]}